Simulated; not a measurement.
{"formula": "C4H12F6N2Si", "space_group": "C2/c", "property": "electric field gradients and quadrupole couplings", "method": {"name": "r²SCAN+rVV10", "program": "dft", "known_error": "In our tests on 74 crystals, 83 quadrupole couplings of various elements lay typically 10% from the measured ones, and within 25% four times in five, though small ones can be far off."}, "notes": ["The gradients are for atoms at rest. Vzz is the tensor's principal value of largest size. A coupling is the size of eQVzz/h, for the isotope's tabulated quadrupole moment Q (Stone, IAEA, INDC(NDS)-0833, 2021). A site's number counts its element's sites in the structure's order.", "Our tests had no ²H, and no ¹⁴N in a molecule. Where water or a CH₃, NH₃ or NH₄ group turns, a measured coupling is an average, and can be far smaller.", "The remaining notes are on the crystal's structure and ground state.", "In a crystal of molecules, the gap in r²SCAN+rVV10 was typically 35 to 45% narrower than by G₀W₀ in our tests."], "caution": "Some of these results are doubtful; see the notes after them.", "values": {"sites": {"N": {"Vzz_1e21_V_per_m2": -2.19, "asymmetry": 0.83, "Vzz_axis": "at 34° to the line to its nearest atom, an H", "isotope": "14N", "quadrupole_coupling_size_MHz": 1.08, "highest_NQR_line_MHz": 1.04}, "H1": {"Vzz_1e21_V_per_m2": 2.65, "asymmetry": 0.06, "isotope": "2H", "quadrupole_coupling_size_MHz": 0.183, "highest_NQR_line_MHz": 0.14}, "H2": {"Vzz_1e21_V_per_m2": 2.72, "asymmetry": 0.05, "isotope": "2H", "quadrupole_coupling_size_MHz": 0.188, "highest_NQR_line_MHz": 0.143}, "H3": {"Vzz_1e21_V_per_m2": 2.9, "asymmetry": 0.04, "isotope": "2H", "quadrupole_coupling_size_MHz": 0.201, "highest_NQR_line_MHz": 0.152}, "H4": {"Vzz_1e21_V_per_m2": 2.74, "asymmetry": 0.06, "isotope": "2H", "quadrupole_coupling_size_MHz": 0.189, "highest_NQR_line_MHz": 0.145}, "H5": {"Vzz_1e21_V_per_m2": 2.56, "asymmetry": 0.07, "isotope": "2H", "quadrupole_coupling_size_MHz": 0.177, "highest_NQR_line_MHz": 0.136}, "H6": {"Vzz_1e21_V_per_m2": 2.81, "asymmetry": 0.04, "isotope": "2H", "quadrupole_coupling_size_MHz": 0.194, "highest_NQR_line_MHz": 0.147}, "Si": {"Vzz_1e21_V_per_m2": 0.92, "asymmetry": 0.05}, "C1": {"Vzz_1e21_V_per_m2": 3.78, "asymmetry": 0.34}, "C2": {"Vzz_1e21_V_per_m2": 3.88, "asymmetry": 0.39}, "F1": {"Vzz_1e21_V_per_m2": 11.1, "asymmetry": 0.14}, "F2": {"Vzz_1e21_V_per_m2": 11.1, "asymmetry": 0.16}, "F3": {"Vzz_1e21_V_per_m2": 10.5, "asymmetry": 0.16}}}, "structure": {"cell": {"a": 10.642, "b": 7.139, "c": 11.061, "beta": 98.8}, "sites": [["N", "8f", 0.2249, 0.1275, 0.3975], ["H", "8f", 0.0648, 0.2663, 0.4407], ["H", "8f", 0.1221, 0.3533, 0.3089], ["H", "8f", 0.1695, 0.026, 0.35], ["H", "8f", 0.1708, 0.4287, 0.988], ["H", "8f", 0.1877, 0.0114, 0.5618], ["H", "8f", 0.1986, 0.3497, 0.6475], ["Si", "4e", 0, 0.7773, 0.25], ["C", "8f", 0.1497, 0.3028, 0.4019], ["C", "8f", 0.2286, 0.4486, 0.4781], ["F", "8f", 0.0173, 0.0541, 0.6466], ["F", "8f", 0.0236, 0.3896, 0.6473], ["F", "8f", 0.1603, 0.2227, 0.7995]], "relaxed_in": "r²SCAN+rVV10", "starting_structure": "a measured one from the Crystallography Open Database"}, "ground_state": {"method": "r²SCAN+rVV10", "program": "dft", "energy_above_hull_meV_per_atom": 91, "magnetic_order": "none"}, "notes_on_the_results": {"notes": ["By Löwdin's projections, N's p orbital along the axis of Vzz holds 1.41 electrons, and the two across it 1.27 each on average. These counts move charge from anions to cations, so they compare only between sites with like neighbours, and to about 0.03 electron. In our tests an imbalance of under 0.2 electron followed the gradient poorly.", "Where the asymmetry is near 1, Vzz's sign and axis say little.", "The remaining notes are on the crystal's structure and ground state.", "Its volume ends 6% smaller than in the measured structure from which it began. The calculation leaves out thermal and zero-point expansion."]}, "run_times": {"this_property": ["r²SCAN+rVV10 single point with electric field gradients (50 atoms, 108 k-points): 12 s on 16 vCPUs (AMD EPYC).", "r²SCAN+rVV10 single point (50 atoms, 108 k-points): 25 s on 16 vCPUs (Intel Xeon).", "Together these used 9.9 vCPU-minutes."]}}